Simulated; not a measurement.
{"formula": "CsHgScCl6", "space_group": "P312", "property": "electric field gradients and quadrupole couplings", "method": {"name": "r²SCAN+rVV10", "program": "dft", "known_error": "These runs use's own PAW data, which differ from the ground state's."}, "notes": ["The gradients are for atoms at rest. Vzz is the tensor's principal value of largest size. A coupling is the size of eQVzz/h, for the isotope's tabulated quadrupole moment Q (Stone, IAEA, INDC(NDS)-0833, 2021).", "Spin–orbit coupling is left out, which can move the gradients at and beside Hg. In our tests it moved some heavy elements' by next to nothing, and Bi's in Bi₂Se₃ by over half.", "We haven't compared a gradient at Hg with measurement, so the known error doesn't cover it.", "The remaining notes are on the crystal's structure and ground state.", "The gap of a halide in r²SCAN+rVV10 is typically 25 to 35% too narrow, by our tests."], "values": {"sites": {"Cs": {"Vzz_1e21_V_per_m2": -5.62, "asymmetry": 0.0, "isotope": "133Cs", "quadrupole_coupling_size_MHz": 0.466, "highest_NQR_line_MHz": 0.1}, "Hg": {"Vzz_1e21_V_per_m2": 2.06, "asymmetry": 0.0, "Vzz_axis": "along c", "isotope": "201Hg", "quadrupole_coupling_size_MHz": 19.3, "highest_NQR_line_MHz": 9.63}, "Sc": {"Vzz_1e21_V_per_m2": -0.42, "asymmetry": 0.0, "isotope": "45Sc", "quadrupole_coupling_size_MHz": 2.21, "highest_NQR_line_MHz": 0.474}, "Cl": {"Vzz_1e21_V_per_m2": -6.9, "asymmetry": 0.68, "isotope": "35Cl", "quadrupole_coupling_size_MHz": 13.6, "highest_NQR_line_MHz": 7.32}}}, "structure": {"cell": {"a": 6.722, "c": 7.629}, "sites": [["Cs", "1a", 0, 0, 0], ["Hg", "1d", "1/3", "2/3", 0.5], ["Sc", "1f", "2/3", "1/3", 0.5], ["Cl", "6l", 0.382, 0.0199, 0.3068]], "relaxed_in": "r²SCAN+rVV10", "starting_structure": "a calculated one from the Alexandria database"}, "ground_state": {"method": "r²SCAN+rVV10", "program": "dft", "energy_above_hull_meV_per_atom": 59, "magnetic_order": "none"}, "run_times": {"this_property": ["r²SCAN+rVV10 single point with electric field gradients (9 atoms, 150 k-points): 9 s on 4 vCPUs (Intel Xeon)."]}}